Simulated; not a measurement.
{"formula": "CoSeO4·H2O", "space_group": "C2/c", "property": "magnetic ordering temperature, exchange couplings and magnons", "method": {"name": "r²SCAN+U (U = 2.3 eV on Co) fit to collinear orders' energies, with a classical Monte Carlo", "program": "The DFT code and UppASD 6.0.2", "known_error": "On oxides and fluorides with a U it was mostly too low, and came within a quarter of the measured ordering temperature for 7 of 9 in our first test but only 1 of 11 in a second, where it gave 0.1 to 2 times the measured one, and it was far too high for a ferromagnetic iodide."}, "notes": ["The couplings are from the energies of collinear orders, with the relaxed crystal held. 16 runs were made, in cells of up to 36 atoms. The k-meshes have 24 to 48 points.", "The magnons are from linear spin-wave theory without anisotropy.", "The Curie–Weiss temperature is much rougher than an ordering temperature, and can have the wrong sign where couplings compete.", "A coupling's neighbours are the number of such pairs that an atom of its first site has, on average.", "With the same couplings, quantum spins S would have mean-field and Curie–Weiss temperatures (S + 1)/S times as large as these classical ones.", "With a U the couplings and magnons may still be too strong. Classical spins order too low, which can hide that in the temperature.", "The remaining notes are on the crystal's structure and ground state.", "In our tests on oxides, the gap in r²SCAN with a U missed measured ones by 0.5 eV on average, and was about as often too wide as too narrow.", "r²SCAN+U can choose the wrong magnetic order, or give one to a crystal that really has none."], "values": {"neel_temperature_K": 20, "mean_field_temperature_K": 28, "curie_weiss_temperature_K": -22, "model_keeps_the_order": true, "magnon_bandwidth_meV": 5.3, "fastest_magnon_speed_km_per_s": 2.2, "slowest_magnon_speed_km_per_s": 1.7, "mean_spins_with_what_they_induce_μB": {"Co": 3.0}, "chief_couplings": [{"pair": "Co–Co", "distance_Å": 3.85, "neighbours": 2, "spins": "opposed", "J_meV": -1.18}, {"pair": "Co–Co", "distance_Å": 5.36, "neighbours": 2, "spins": "opposed", "J_meV": -1.63}, {"pair": "Co–Co", "distance_Å": 5.36, "neighbours": 2, "spins": "opposed", "J_meV": -0.07}, {"pair": "Co–Co", "distance_Å": 5.52, "neighbours": 4, "spins": "parallel", "J_meV": 0.18}, {"pair": "Co–Co", "distance_Å": 6.22, "neighbours": 2, "spins": "opposed", "J_meV": -0.36}]}, "structure": {"cell": {"a": 7.064, "b": 8.055, "c": 7.563, "beta": 116.59}, "sites": [["Co", "4c", 0.25, 0.25, 0], ["H", "8f", 0.0792, 0.0473, 0.7013], ["Se", "4e", 0, 0.4133, 0.25], ["O", "4e", 0, 0.8801, 0.25], ["O", "8f", 0.0108, 0.2977, 0.0765], ["O", "8f", 0.2154, 0.4691, 0.8482]], "relaxed_in": "r²SCAN+U (U = 2.3 eV on Co)", "starting_structure": "a calculated one from the Materials Project"}, "ground_state": {"method": "r²SCAN+U", "program": "dft", "energy_above_hull_meV_per_atom": 0, "magnetic_order": "antiferromagnetic"}, "notes_on_the_results": {"notes": ["They are fitted to E = −Σ J e·e over pairs of unit vectors, so a positive J favours parallel spins. There are 7 couplings, out to 7.6 Å, which take in those of longer bonds. Of the couplings, 2 are too small to tell from none, and taken as none. The fit misses the energies by 0.01 meV per spin, where those energies span 6.5 meV per spin.", "All of one atom's couplings add up to: Co +7.19 meV. In such a sum each counts as positive where it favours this order. In the model, parallel spins lie 6.5 meV per spin above this order, with the structure held.", "In the model this order is stable against every small turn, so no spiral, canting or other order lies lower."]}, "run_times": {"this_property": ["r²SCAN+U single point, 15 runs (spin-polarised): from 9 s (36 atoms, 24 k-points) to 22 s (36 atoms, 30 k-points) on 16 vCPUs (AMD EPYC), summing to 4.2 min.", "r²SCAN+U single point (18 atoms, 48 k-points, spin-polarised): 19 s on 4 vCPUs (AMD EPYC).", "UppASD, classical Heisenberg Monte Carlo temperature scan with the model's ground state and spin waves (4 spins and 24 couplings per cell, supercells of some thousands of spins): 21 s on 16 vCPUs (AMD EPYC).", "Together these used 74 vCPU-minutes."]}}